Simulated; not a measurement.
{"formula": "SrAlSnH", "space_group": "P3m1", "property": "elastic stiffness", "method": {"name": "r²SCAN, from the stresses under strains of about 1% with the atoms relaxed, at 0 K", "program": "dft", "known_error": "In our tests of r²SCAN on semiconductors and insulators without moments, the bulk modulus was typically 6% from the measured one (167 crystals), and the shear modulus 4%, mostly too high (57)."}, "notes": ["The constants are the independent ones, in Voigt's notation, with x along a and y in the plane of a and b.", "The first three moduli are a polycrystal's, as Hill's means of Reuss's and Voigt's bounds, and they give the sound speeds and the Debye temperature. The hydrostatic bulk modulus is a single crystal's, in the limit of zero pressure. The minimum conductivity is Cahill's estimate of what vibrations alone would carry in the same solid fully disordered, at high temperature, and isn't the crystal's.", "An elastically stable crystal can still have unstable vibrations.", "The values leave out spin–orbit coupling.", "The remaining notes are on the crystal's structure and ground state.", "With spin–orbit coupling a gap in r²SCAN is usually too narrow, so it needn't be nearer the real one than the gap without."], "structure": {"cell": {"a": 4.495, "c": 5.127}, "sites": [["Sr", "1a", 0, 0, 0], ["Al", "1b", "1/3", "2/3", 0.4265], ["Sn", "1c", "2/3", "1/3", 0.5538], ["H", "1b", "1/3", "2/3", 0.0913]], "relaxed_in": "r²SCAN", "starting_structure": "a calculated one, made by putting other elements into a structure from the Materials Project or the Crystallography Open Database and relaxing it with the learned potential PET-OMat"}, "values": {"bulk_modulus_GPa": 44.7, "shear_modulus_GPa": 34.2, "young_modulus_GPa": 81.8, "poisson_ratio": 0.19, "elastically_stable": true, "elastic_constants_GPa": {"C11": 118, "C12": 31.4, "C13": 17.9, "C33": 58.8, "C44": 31.5, "C14": -11.3}, "density_g_per_cm3": 4.34, "hydrostatic_bulk_modulus_GPa": 41.7, "bulk_modulus_bounds_GPa": [41.7, 47.7], "shear_modulus_bounds_GPa": [32.0, 36.4], "universal_anisotropy_index": 0.83, "bulk_over_shear_modulus": 1.3, "young_moduli_along_x_y_z_GPa": [100, 100, 54.5], "linear_compressibilities_along_x_y_z_per_TPa": [5.02, 5.02, 13.9], "longitudinal_sound_speed_km_per_s": 4.56, "transverse_sound_speed_km_per_s": 2.81, "mean_sound_speed_km_per_s": 3.1, "debye_temperature_K": 327, "minimum_lattice_thermal_conductivity_W_per_m_K": 0.71}, "ground_state": {"method": "r²SCAN", "program": "dft", "energy_above_hull_meV_per_atom": 0, "magnetic_order": "none"}, "notes_on_the_results": {"notes": ["The remaining notes are on the crystal's structure and ground state.", "At its size, the gap in r²SCAN is typically 20 to 40% too narrow, by our tests, and can be under half the real one."]}, "run_times": {"this_property": ["r²SCAN relaxation in a fixed cell for the elastic constants, 4 runs (4 atoms, 648 k-points): from 12 s (3 steps) to 19 s (4 steps) on 16 vCPUs (Intel Xeon), summing to 62 s."]}}